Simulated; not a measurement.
{"formula": "HgCdS2", "space_group": "Pna2_1", "property": "point defect", "of": {"defect": "La on Hg's site"}, "method": {"name": "HSE06 supercell at one k-point, with the atoms held where r²SCAN+rVV10 left them after a search in PBEsol, and corrected for its size", "program": "VASP 6.6.1, with our DFT code for the band gap and the permittivities, and pydefect 0.10.1 for the correction"}, "notes": ["Charges from +1 to −1 were calculated, in a supercell of 48 atoms whose images lie 9.9 Å apart. There, at one mean-value k-point, away from Γ, VASP relaxed eleven defect structures with PBEsol, and then, with r²SCAN+rVV10, the best at each charge that the defect held. A relaxation stops, often at its first step in the second functional, once it is predicted to gain under 4 meV more in the first or 8 meV in the second, and that gain is counted. One that runs out of steps may have up to 50 meV left. The size correction (after Kumagai and Oba) uses a static permittivity of 12.5 to 13.8 by axis.", "Only the nearest neighbours are listed, so longer bonds may be left out.", "A shallow level's depth isn't the hybrid's own, since the model takes its mass and permittivity from the study in r²SCAN.", "The remaining notes are on the crystal's structure and ground state.", "Without spin–orbit coupling, a narrow gap in r²SCAN+rVV10 of a compound of Sb, Te, Hg or Tl can be too wide as well as too narrow."], "caution": "Some of these results are doubtful; see the notes after them.", "structure": {"cell": {"a": 7.2, "b": 8.304, "c": 6.777}, "sites": [["Hg", "4a", 0.0834, 0.1245, 0], ["Cd", "4a", 0.0838, 0.6245, 0.0002], ["S", "4a", 0.0821, 0.6237, 0.6261], ["S", "4a", 0.0844, 0.1269, 0.6224]], "relaxed_in": "r²SCAN+rVV10", "starting_structure": "a calculated one from the Alexandria database"}, "values": {"host_band_gap_eV": 1.32, "stable_charges": [1, 0], "transition_levels": [{"charges": "+1/0", "above_valence_band_eV": 1.32, "below_conduction_band_eV": 0.0, "kind": "shallow donor"}]}, "ground_state": {"method": "r²SCAN+rVV10", "program": "our DFT code", "energy_above_hull_meV_per_atom": 25, "magnetic_order": "none"}, "notes_on_the_results": {"notes": ["VASP then ran HSE06 on two of the defect's structures and on the perfect cell, with the atoms held. Those are the states that were stable in r²SCAN or might become so, with any other spin that lay lowest in PBEsol but that neither of the two could hold, and the hybrid hasn't tested any other charge. The valence-band top is the perfect cell's highest level, moved by r²SCAN's step from its k-point to the true top, and the gap of 1.3 eV is HSE06's by our DFT code. These values leave out spin–orbit coupling, which narrows the ground state's gap by 0.03 eV.", "As the Fermi level rises through the gap, the defect's charge goes from +1 to 0. (+1/0) is shallow: no deeper state of its electron was found, and a hydrogen-like model with a calculated band mass of 0.11 free-electron masses binds it by under 0.01 eV. No negative state was found to be stable in the gap.", "Counting from the valence-band top, the study from r²SCAN+rVV10's energies, in the same gap, has (+1/0) shallow, under 0.01 eV from the conduction-band bottom by a hydrogen-like model.", "At a charge of +1, it has 4 S at 2.75 to 2.77 Å, where Hg had 4 S at 2.55 Å.", "In HSE06 some of the charge is in a band at a charge of 0, so that state is left out.", "Where La has a partly filled d or f shell, its levels are less sure, since its structures and spins come from semilocal functionals, and a hybrid too can misplace such a shell. At a charge of −1 the extra electrons spread widely from each of the search's usual starting structures that settled in PBEsol, whose conduction band lies too low. So four distorted starting structures were relaxed again at a k-point where that band lies 0.55 eV higher. The lowest structure that kept those electrons localised was relaxed in r²SCAN+rVV10 at the usual k-point, and kept them there too.", "These further numbers aren't settled. A state at a charge of 0 isn't counted, since some of the charge is in a band. If it is counted, then by HSE06's own states, at +1 and 0, (+1/0) lies 1.09 eV inside the conduction band. The energy of so spread an electron depends on the cell. At its one k-point, the perfect crystal's lowest empty level lies 1.32 eV above the conduction-band bottom, and the electron gains up to 0.11 eV by exchange with itself."], "on_the_method": {"known_error": "Twenty donors' levels were 0.13 eV from measured ones on average, but the eight deeper than 0.1 eV were 0.3 off and the worst 1.2."}}, "run_times": {"this_property": ["Our DFT code, r²SCAN single point, 2 runs (16 atoms): 27 s (36 k-points) and 38 s (96 k-points) on 4 vCPUs (AMD EPYC).", "Our DFT code, r²SCAN single point with band energies (16 atoms, 72 k-points, bands at 93 k-points): 34 s on 16 vCPUs (AMD EPYC).", "Our DFT code, r²SCAN single point with band energies (16 atoms, 72 k-points, bands at 4 k-points): 43 s on 4 vCPUs (AMD EPYC).", "Our DFT code, HSE06 single point (16 atoms, 54 k-points): 2.0 min on 32 vCPUs (AMD EPYC).", "Our DFT code, r²SCAN single point with band energies (16 atoms, 54 k-points, bands at 4 k-points): 18 s on 4 vCPUs (AMD EPYC).", "Our DFT code, r²SCAN DFPT Γ-point phonons, permittivity and Born charges with their ground state (16 atoms, 96 k-points, further k-points of its own for the field's response): 5.4 min on 16 vCPUs (AMD EPYC).", "pydefect, finite-size charge corrections, 12 runs: 2 to 3 s each on 4 vCPUs (AMD EPYC), summing to 29 s.", "Its runs, timed or not, include those on the perfect crystal, and the semilocal search for the defect's structures."]}}